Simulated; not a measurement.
{"formula": "ScHfAl2", "space_group": "Cmmm", "property": "orbital make-up of the electronic states", "method": {"name": "r²SCAN, with Löwdin's projections of the states", "program": "our DFT code", "known_error": "In our tests on 61 crystals, our DFT code and VASP agreed within 0.05 eV on a centre and 1 point on a share nine times in ten, but another choice of orbitals often changes a share by 10 to 60% of itself, and typically moves a centre by 0.1 eV, or by 0.3 for an early metal's d and 0.7 for a metal's p."}, "notes": ["Our DFT code projects the states on free atoms' orbitals, made orthogonal by Löwdin's method, and our own script averages over energy, so counts and shares are approximate.", "A shell's centre is the mean energy of the middle 80% of its filled states, over all its element's atoms, and its marks are the means around their 10% and 90% points. Its count includes its share of the bonds, so a formally empty shell has one too.", "Energies are from the Fermi level, and states are counted down to −17 eV. A shell may have gaps between its marks, so its centre is a mean and needn't be a level. Weight in a distant band can pull a mark far out, and the centre too.", "Densities of states are of both spins, and are converged to about 5%, except beside narrow peaks and in dips. Those at the Fermi level are averaged over about 0.1 eV, so beside a steep edge they take in its tail.", "The rest of the states lies in shells that aren't named, such as most elements' outer s, or in no orbital, as between the atoms. Most metals' empty p shells aren't projected on, so their neighbours' counts and shares take in part of that weight.", "The d shell of Sc is wide enough to take in part of the neighbours' states, so its weight in the filled states and at the Fermi level can be too high.", "These states are calculated without spin–orbit coupling, which would split Hf 5d."], "caution": "The crystal's structure or ground state is in some doubt; see the notes after the results.", "structure": {"cell": {"a": 6.089, "b": 8.321, "c": 2.986}, "sites": [["Sc", "2a", 0, 0, 0], ["Hf", "2b", 0.5, 0, 0], ["Al", "4f", 0.25, 0.25, 0.5]], "relaxed_in": "r²SCAN", "starting_structure": "a calculated one from the Alexandria database"}, "values": {"filled_shells": {"Sc 3d": {"electrons_per_atom": 1.9, "centre_eV": -1.64, "lower_mark_eV": -4.6, "upper_mark_eV": -0.2}, "Hf 5d": {"electrons_per_atom": 3.2, "centre_eV": -1.95, "lower_mark_eV": -4.9, "upper_mark_eV": -0.3}, "Al 3p": {"electrons_per_atom": 2.3, "centre_eV": -2.77, "lower_mark_eV": -6.2, "upper_mark_eV": -0.8}}, "states_at_the_fermi_level_per_eV_per_atom": 0.6, "mean_states_per_eV_per_atom_in_ranges_from_the_fermi_level": {"−1.5 to 0 eV": 0.62, "−0.3 to 0 eV": 0.68, "0 to 0.3 eV": 0.61, "0 to 1.5 eV": 0.61}, "shares_at_the_fermi_level_percent": {"Hf 5d": 39, "Sc 3d": 32, "Al 3p": 21, "the rest": 8}, "states_at_the_fermi_level_per_eV_per_atom_of_its_element": {"Sc 3d": 0.78, "Hf 5d": 0.94, "Al 3p": 0.25}}, "ground_state": {"method": "r²SCAN", "program": "our DFT code", "energy_above_hull_meV_per_atom": 65, "magnetic_order": "antiferromagnetic"}, "notes_on_the_results": {"notes": ["Within 1.5 eV of the Fermi level the density of states, per eV and atom and averaged over about 0.1 eV, is highest (0.83) at −1.40 eV. Within 1.5 eV of the Fermi level it is lowest (0.44) at +1.15 eV.", "The remaining notes are on the crystal's structure and ground state.", "DFT often gives a metal weak moments that the real one lacks, so this one's may not be real."]}, "run_times": {"this_property": ["Our DFT code, r²SCAN single point with density of states (8 atoms, 360 k-points, 1,936-point k-mesh for the density of states, spin-polarised): 79 s on 16 vCPUs (AMD EPYC)."]}}